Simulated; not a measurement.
{"formula": "Ti3Au4Al", "space_group": "I4/mmm", "property": "optical response and colour of a metal", "method": {"name": "r²SCAN", "program": "dft", "known_error": "In our tests on 21 metals, its reflectance near 633 nm missed the measured one by 4 percentage points in the median, but by 19 to 28 in copper, TiN and AuAl₂, and in an earlier test by 38 in VN."}, "notes": ["The spectrum is that of independent particles, without local fields or spin–orbit coupling. The free electrons' damping isn't calculated, but taken as 0.1 eV. The transitions between bands are smeared by 0.1 eV, and their lifetimes, which would smooth peaks and dips, are left out.", "A reflectance is a flat surface's at normal incidence, and the colour is that of its mirror reflection in daylight. They and ε are means over polarisations. The film is free-standing and has that mean ε, and the sunlight is AM1.5G. The sphere is far smaller than the wavelength, and a value for a range is a mean over photon energy.", "r²SCAN puts the filled d bands of Au too high, so any transitions from them begin too low, in a true metal by some tenths of an eV. These are the figures of the magnetic order that is given, and can change much with that order. The plasma energy and colour can be far off if the moments are false.", "The lowest plasmon is taken as the first energy at which ε₁ rises through zero with an ε₂ under 2, or under 5 if that zero is sharp. The strongest peak of energy loss can lie far higher. Over 8 eV ε₁ often grazes zero, so the plasmon can be many eV wide, and another zero could have counted. Its energy hasn't been tested against measurement.", "The remaining notes are on the crystal's structure and ground state.", "r²SCAN can give a metal moments that are too large, or that the real one lacks, and can choose the wrong order."], "structure": {"cell": {"a": 4.416, "c": 13.8}, "sites": [["Ti", "2a", 0, 0, 0], ["Ti", "4e", 0, 0, 0.2553], ["Au", "8g", 0, 0.5, 0.1168], ["Al", "2b", 0, 0, 0.5]], "relaxed_in": "r²SCAN", "starting_structure": "a calculated one from the Alexandria database"}, "values": {"unscreened_plasma_energy_of_free_electrons_eV": 3.77, "least_unscreened_plasma_energy_over_polarisations_eV": 1.5, "polarisation_of_plasmon_and_onset": "across c", "lowest_plasmon_eV": 12.24, "interband_onset_eV": null, "reflectance_percent": {"450 nm": 43, "550 nm": 48, "633 nm": 53, "650 nm": 54}, "permittivity_at_633_nm": {"ε1": -2.0, "ε2": 17}, "interband_ε2": {"0.5 eV": 47, "0.75 eV": 31, "1 eV": 32, "1.25 eV": 30, "1.5 eV": 26, "2 eV": 16, "3 eV": 11, "5 eV": 11}, "plasmonic_quality_−ε1/ε2_at_633_nm": 0.12, "colour_CIELAB": {"L*": 75, "a*": 2, "b*": 6, "C*": 6}, "sunlight_absorbed_by_an_opaque_piece_percent": 45, "daylight_through_a_10_nm_film_percent": 30, "width_of_hyperbolic_range_eV": 0.0, "absorption_of_a_small_sphere_in_water_um2_per_um3": {"400 to 700 nm": 18, "700 to 1350 nm": 5.4}, "mean_interband_ε2_from_800_to_2500_nm": 32}, "ground_state": {"method": "r²SCAN", "program": "dft", "energy_above_hull_meV_per_atom": 58, "magnetic_order": "ferromagnetic"}, "notes_on_the_results": {"notes": ["The free electrons' plasma energy is 3.77 eV (4.5 across c and 1.5 along c). The plasmon is given for light polarised across c, where the crystal conducts best. That polarisation's ε₁ first rises through zero at 1.39 eV, but with an ε₂ of 22 that is too damped to count as a plasmon. The lowest zero that is sharp, or has little loss, is the plasmon at 12.24 eV.", "Up to 8 eV, the mean ε₂ of the transitions between bands has a local peak of 17 at 5.4 eV. For light polarised across c, the ε₂ of the transitions between bands is already over 1 at 0.3 eV, the lowest energy that is looked at, so no onset is given. A clear window, in which it stays under 1 just above the plasmon, is looked for only where the plasmon lies under 5 eV.", "At 633 nm, depending on the polarisation, it reflects 51% across c and 58% along c, a contrast of 7 points.", "Between 0.5 and 5 eV, a small sphere of it in water absorbs with its most prominent peak at 4.64 eV, where its cross-section for each volume is 37 μm² per μm³ and ε is 2.6 + 9.3i for the polarisation that absorbs most. The sphere's plasmon needs ε₁ near −3.5 and a small ε₂.", "From 0.3 eV, the lowest energy that is looked at, to 1.38 eV, ε₁ is negative for one polarisation and positive for another, and that is the widest of several such stretches. But to count as hyperbolic it has to be larger in size than ε₂ in both, and no such range is 0.05 eV wide. Within that stretch it comes nearest at 0.30 eV, where ε is −167 + 119i across c and 54 + 84i along c."]}, "run_times": {"this_property": ["r²SCAN single point with independent-particle optics (8 atoms, 784 k-points, 392-point k-mesh for the optics, 116 bands, k·p interpolation between the k-points, spin-polarised): 2.5 min on 4 vCPUs (Intel Xeon)."]}}